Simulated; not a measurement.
{"material": "amorphous SiO₂/largely crystalline HfO₂ with an oxide layer of 75% Rb and 25% Ta", "family": "dipole layers between amorphous silica and largely crystalline hafnia", "design": {"dopant": "Ta", "codopant": "Rb", "share": 75}, "added_cations_1e14_per_cm2": {"Rb": 5.44, "Ta": 1.81}, "method": "Learned potentials made this structure. NEP89 quenched the two films, and PET-MAD relaxed them, and then, with every mass set to 25 u, melted the middle of the stack at 5000 K, held it at 3200 K for 4.5 ps, cooled it to 1400 K in 9 ps and then to 100 K, and relaxed it. r²SCAN at 500 eV (PAW, Γ point, dipole correction) then relaxed it for up to 12 steps, towards 0.12 eV/Å. Atoms tagged 0 stayed where the potentials put them, and those tagged 2 moved as one body. The undoped stacks' and crystalline oxides' values were calculated beforehand in the DFT code, with the same PAW files. A threshold shift is the vacuum step of a blank, which is the same stack with a layer of HfO₂, less this stack's.", "check_against_measurements": "This method missed its check: for six elements, differences between mean shifts were 0.32 V off, where 0.25 was allowed and predicting no change gives 0.44. That supports a large change's direction, and not its size. The other quantities are unchecked. No measured shift was compared for Rb.", "limits": "There is no silicon channel, gate metal or fixed charge, and the layer was put at the interface by hand. The potentials have no explicit long-range electrostatics. PET-MAD's energies favour large dipoles more than r²SCAN's do, so it probably exaggerates differences between layers. The slab's free faces can set its gap. The melt's height is fixed by an assumed volume for each oxide, which the added thickness mostly repeats.", "note": "This is one small glass. Its step scatters from glass to glass by 0.6 to 1.2 V, depending on the layer, so only the mean of many is a prediction. A state's shares are as the DFT code divides it among the atoms, and another division would give other shares.", "zero_of_the_shifts": "The blank only adds HfO₂ to HfO₂, which should shift nothing, yet its vacuum step lies 0.26 ± 0.05 V from that of the stack with no layer, for an unknown cause. So the zero of these shifts is unsure by about that much, and those from the blank were mostly more negative than the measured ones.", "threshold_shift_of_all_cells_V": {"mean": -1.514, "standard_error": 0.102, "cells": 122, "mean_from_the_stack_with_no_layer": -1.242}, "r2SCAN": {"vacuum_step_hafnia_less_silica_eV": -0.285, "slab_gap_eV": 4.046, "highest_filled_state_shares": {"O": 0.95, "Si": 0.05, "Hf": 0.0, "Rb": 0.01, "Ta": 0.0}, "lowest_empty_state_shares": {"O": 0.65, "Si": 0.18, "Hf": 0.03, "Rb": 0.13, "Ta": 0.01}, "threshold_shift_V": -1.098, "largest_force_left_eV_per_angstrom": 0.272, "dopants": {"Rb": {"effective_coordination_number": 5.5, "oxygen_bond_angstrom": 2.934, "share_of_its_oxygens_on_Si": 0.42, "share_of_its_oxygens_on_Hf": 0.5}, "Ta": {"effective_coordination_number": 4.5, "oxygen_bond_angstrom": 1.907, "share_of_its_oxygens_on_Si": 0.2, "share_of_its_oxygens_on_Hf": 0.6}}, "Si_O_Si_bridges": 46, "oxygens_on_one_Si": 4, "O_O_bonds": 0}, "structure_from_the_learned_potentials": {"cell_angstrom": [10.5, 10.5, 30.0], "elements": "O O O O O O O O Si O Si O O O Si O Si O O Si O Si O O Si Si Si O O O Si O O O Si O Si O O O Si O O O O O O O O Si Si Si Si O Si O O O O Si O O Si O Si O Si O O O Si Si Hf O O Hf Hf O O O O Hf O O O O O Hf O Hf O O O O Hf O O Hf O Hf O Hf O O O O O O Hf O O O O Hf Hf Hf O Hf O O Hf O O O Hf O Hf O O O Hf Hf O O Hf O Hf O O O Hf O Hf O O Rb O O O Rb Rb Ta Rb Rb Rb O O O O Ta", "tags": "0010101011011011001010000001111001010101011010001010001011110011101010112121222212122121111211212112121222112222121121221121221221221121111212111111111111111111", "positions_angstrom": [[5.346, 7.885, 5.808], [6.791, 5.822, 6.209], [8.726, 8.664, 11.41], [0.037, 2.566, 7.024], [7.944, 3.561, 12.712], [3.437, 4.273, 8.443], [1.19, 6.281, 14.589], [1.665, 0.792, 6.056], [2.701, 8.188, 10.806], [7.094, 2.371, 10.242], [1.586, 2.216, 6.818], [7.362, 4.796, 10.398], [10.085, 0.241, 12.558], [2.336, 8.826, 7.554], [7.789, 1.037, 9.769], [1.857, 3.762, 10.282], [7.77, 0.373, 6.657], [4.191, 5.452, 6.184], [5.512, 3.045, 12.103], [1.474, 7.513, 8.031], [3.624, 1.26, 12.672], [8.383, 5.905, 6.478], [7.542, 0.557, 8.252], [5.347, 9.317, 8.004], [9.937, 8.491, 6.268], [5.214, 8.133, 9.119], [2.143, 9.734, 6.193], [0.675, 5.462, 12.17], [1.424, 1.162, 11.007], [4.175, 7.818, 10.287], [10.389, 1.361, 11.389], [5.153, 6.782, 8.204], [8.458, 3.424, 8.343], [4.891, 2.574, 14.642], [2.932, 2.97, 9.258], [2.954, 9.783, 10.993], [5.375, 6.476, 6.606], [7.01, 10.472, 10.697], [8.534, 5.994, 8.103], [10.428, 8.059, 13.165], [9.028, 3.075, 6.845], [6.09, 0.614, 13.408], [9.965, 4.856, 9.969], [8.937, 9.77, 6.358], [2.295, 7.514, 12.25], [9.098, 7.178, 5.731], [3.725, 9.862, 5.752], [1.899, 6.135, 7.251], [9.386, 1.08, 10.156], [8.52, 4.809, 9.214], [7.157, 8.933, 11.057], [2.922, 4.879, 7.012], [5.168, 9.394, 6.376], [10.449, 7.977, 7.722], [6.481, 9.551, 13.754], [0.84, 8.941, 5.489], [6.671, 8.037, 9.839], [10.424, 2.938, 11.839], [8.196, 9.488, 13.852], [0.508, 4.262, 11.042], [6.382, 10.398, 5.943], [2.355, 1.893, 8.204], [9.398, 9.271, 12.771], [3.764, 1.918, 10.191], [5.087, 1.895, 13.188], [8.192, 1.866, 6.148], [2.992, 0.888, 11.216], [2.261, 3.598, 6.22], [1.682, 7.568, 9.671], [8.988, 4.465, 5.994], [1.031, 6.817, 13.06], [7.018, 3.447, 11.456], [4.008, 2.44, 24.086], [1.601, 7.735, 20.793], [2.719, 4.193, 24.456], [5.538, 7.69, 19.356], [1.342, 4.192, 22.986], [0.22, 9.442, 22.69], [8.0, 5.935, 22.495], [7.994, 9.437, 22.495], [5.309, 4.043, 16.975], [4.004, 9.44, 24.087], [4.131, 4.185, 20.476], [5.473, 5.941, 22.688], [5.158, 7.69, 24.507], [6.877, 4.24, 20.787], [2.746, 9.44, 22.503], [5.574, 4.265, 19.023], [4.128, 0.699, 20.546], [0.392, 4.148, 18.974], [6.814, 2.468, 18.905], [7.964, 7.689, 24.448], [6.868, 0.674, 20.798], [4.301, 2.388, 18.67], [1.341, 7.693, 22.988], [6.871, 9.375, 18.918], [2.713, 0.69, 24.458], [2.991, 9.447, 20.384], [0.531, 7.773, 16.966], [4.01, 5.94, 24.084], [9.369, 7.648, 20.461], [6.593, 4.192, 22.981], [5.55, 0.794, 16.997], [10.405, 7.693, 24.511], [5.16, 4.191, 24.508], [2.716, 7.693, 24.459], [1.609, 4.176, 20.803], [9.397, 4.258, 20.385], [9.253, 9.44, 24.079], [2.75, 5.944, 22.502], [0.222, 2.442, 22.69], [5.469, 9.442, 22.691], [1.64, 9.548, 18.878], [9.255, 2.441, 24.08], [5.607, 0.633, 19.109], [0.31, 0.726, 19.296], [5.156, 0.692, 24.51], [2.986, 2.451, 20.358], [7.963, 0.693, 24.444], [10.403, 0.691, 24.508], [0.386, 7.763, 19.056], [0.475, 4.319, 16.842], [7.966, 4.194, 24.457], [6.873, 7.67, 20.879], [6.586, 0.692, 22.978], [7.996, 2.449, 22.496], [8.27, 9.459, 20.382], [0.225, 5.943, 22.695], [10.407, 4.19, 24.51], [1.607, 0.697, 20.879], [1.339, 0.692, 22.986], [9.254, 5.939, 24.082], [9.645, 9.554, 18.814], [6.852, 6.013, 18.826], [6.589, 7.692, 22.978], [4.362, 6.087, 18.791], [2.966, 5.937, 20.367], [4.123, 7.69, 20.77], [1.592, 5.946, 18.92], [2.748, 2.438, 22.504], [8.245, 5.937, 20.281], [5.47, 2.442, 22.69], [8.224, 2.478, 20.326], [9.659, 6.02, 18.389], [1.587, 2.407, 18.921], [8.064, 6.173, 12.919], [6.264, 8.648, 12.376], [2.811, 1.794, 16.331], [9.607, 2.35, 18.739], [8.142, 8.798, 16.578], [3.003, 9.493, 16.331], [10.498, 6.076, 16.33], [7.966, 3.229, 15.806], [4.805, 6.268, 15.464], [1.5, 3.1, 14.418], [8.884, 6.074, 15.55], [4.387, 9.331, 18.818], [9.382, 0.726, 20.714], [5.806, 8.837, 14.97], [4.518, 2.289, 16.589]]}, "structure_after_r2SCAN": {"cell_angstrom": [10.5, 10.5, 30.0], "elements": "O O O O O O O O Si O Si O O O Si O Si O O Si O Si O O Si Si Si O O O Si O O O Si O Si O O O Si O O O O O O O O Si Si Si Si O Si O O O O Si O O Si O Si O Si O O O Si Si Hf O O Hf Hf O O O O Hf O O O O O Hf O Hf O O O O Hf O O Hf O Hf O Hf O O O O O O Hf O O O O Hf Hf Hf O Hf O O Hf O O O Hf O Hf O O O Hf Hf O O Hf O Hf O O O Hf O Hf O O Rb O O O Rb Rb Ta Rb Rb Rb O O O O Ta", "tags": "0010101011011011001010000001111001010101011010001010001011110011101010112121222212122121111211212112121222112222121121221121221221221121111212111111111111111111", "positions_angstrom": [[5.346, 7.885, 5.808], [6.791, 5.822, 6.209], [8.749, 8.503, 11.342], [0.037, 2.566, 7.024], [7.97, 3.921, 12.813], [3.437, 4.273, 8.443], [1.482, 6.343, 14.437], [1.665, 0.792, 6.056], [2.729, 8.21, 10.736], [7.852, 2.339, 10.514], [1.586, 2.216, 6.818], [7.333, 4.772, 10.328], [10.07, 0.147, 12.437], [2.336, 8.826, 7.554], [8.088, 0.973, 9.747], [1.831, 3.711, 10.256], [7.77, 0.373, 6.657], [4.191, 5.452, 6.184], [5.766, 2.896, 11.819], [1.474, 7.513, 8.031], [3.949, 1.133, 12.602], [8.383, 5.905, 6.478], [7.542, 0.557, 8.252], [5.347, 9.317, 8.004], [9.937, 8.491, 6.268], [5.214, 8.133, 9.119], [2.143, 9.734, 6.193], [0.788, 5.404, 12.111], [1.595, 1.261, 11.376], [4.204, 7.788, 10.291], [10.49, 1.286, 11.331], [5.153, 6.782, 8.204], [8.458, 3.424, 8.343], [5.176, 2.814, 14.345], [2.932, 2.97, 9.258], [2.971, 9.818, 10.784], [5.375, 6.476, 6.606], [7.224, 10.471, 10.671], [8.534, 5.994, 8.103], [10.504, 7.998, 13.075], [9.028, 3.075, 6.845], [6.372, 0.668, 13.417], [9.974, 4.874, 9.933], [8.937, 9.77, 6.358], [2.355, 7.555, 12.166], [9.098, 7.178, 5.731], [3.725, 9.862, 5.752], [1.899, 6.135, 7.251], [9.733, 0.827, 9.946], [8.52, 4.809, 9.214], [7.218, 8.916, 11.013], [2.922, 4.879, 7.012], [5.168, 9.394, 6.376], [10.449, 7.977, 7.722], [6.605, 9.574, 13.711], [0.84, 8.941, 5.489], [6.681, 8.058, 9.794], [10.316, 2.883, 11.707], [8.285, 9.378, 13.77], [0.476, 4.224, 11.005], [6.382, 10.398, 5.943], [2.355, 1.893, 8.204], [9.448, 9.149, 12.658], [3.81, 1.94, 10.156], [5.372, 1.899, 13.035], [8.192, 1.866, 6.148], [3.144, 0.878, 11.211], [2.261, 3.598, 6.22], [1.696, 7.557, 9.648], [8.988, 4.465, 5.994], [1.119, 6.798, 12.943], [7.267, 3.521, 11.473], [4.638, 2.926, 23.75], [2.22, 8.198, 20.437], [3.349, 4.679, 24.12], [6.138, 8.175, 19.035], [1.973, 4.678, 22.65], [0.851, 9.928, 22.354], [8.63, 6.421, 22.16], [8.625, 9.923, 22.159], [5.761, 4.515, 16.612], [4.635, 9.926, 23.751], [4.743, 4.672, 20.144], [6.104, 6.427, 22.352], [5.789, 8.176, 24.171], [7.475, 4.712, 20.44], [3.377, 9.926, 22.168], [6.17, 4.744, 18.692], [4.749, 1.165, 20.228], [0.985, 4.573, 18.728], [7.416, 2.966, 18.532], [8.595, 8.175, 24.112], [7.486, 1.183, 20.446], [4.894, 2.862, 18.384], [1.972, 8.179, 22.652], [7.455, 9.866, 18.608], [3.344, 1.176, 24.122], [3.598, 9.923, 20.05], [1.03, 8.127, 16.626], [4.641, 6.426, 23.748], [9.983, 8.134, 20.119], [7.224, 4.678, 22.645], [6.08, 1.268, 16.674], [11.036, 8.179, 24.175], [5.791, 4.677, 24.173], [3.347, 8.179, 24.124], [2.234, 4.681, 20.481], [9.995, 4.71, 20.119], [9.884, 9.926, 23.743], [3.381, 6.43, 22.167], [0.853, 2.929, 22.354], [6.1, 9.928, 22.355], [2.227, 10.003, 18.538], [9.885, 2.927, 23.744], [6.2, 1.103, 18.779], [0.904, 1.191, 18.987], [5.787, 1.178, 24.175], [3.607, 2.922, 20.055], [8.594, 1.179, 24.108], [11.034, 1.177, 24.172], [0.988, 8.257, 18.721], [0.97, 4.664, 16.624], [8.596, 4.68, 24.121], [7.494, 8.153, 20.537], [7.217, 1.178, 22.643], [8.627, 2.935, 22.16], [8.877, 9.936, 20.051], [0.856, 6.429, 22.359], [11.038, 4.676, 24.174], [2.233, 1.149, 20.543], [1.97, 1.178, 22.65], [9.885, 6.425, 23.746], [10.229, 10.032, 18.462], [7.439, 6.487, 18.507], [7.219, 8.178, 22.642], [4.947, 6.569, 18.472], [3.558, 6.421, 20.034], [4.741, 8.173, 20.445], [2.196, 6.406, 18.54], [3.379, 2.924, 22.168], [8.848, 6.408, 19.965], [6.101, 2.928, 22.354], [8.808, 2.946, 19.995], [10.198, 6.442, 18.16], [2.18, 2.875, 18.655], [7.112, 6.256, 13.733], [6.275, 8.736, 12.315], [3.258, 2.272, 16.179], [10.193, 2.809, 18.431], [8.614, 9.045, 16.381], [3.5, 10.024, 15.981], [10.838, 6.391, 16.189], [8.501, 3.411, 15.687], [3.998, 6.64, 15.937], [1.868, 3.347, 14.2], [9.22, 6.344, 15.437], [4.97, 9.809, 18.486], [10.0, 1.19, 20.399], [5.92, 8.876, 14.934], [4.988, 2.742, 16.32]]}, "run_times": ["melt and quench of 2 cells with the learned potential PET-MAD, 64 runs (160 atoms): 2,483 to 6,581 s each on 4 vCPUs (AMD EPYC, Intel Xeon).", "r²SCAN relaxation, 122 runs (160 atoms): 119 to 1,539 s each on 16 vCPUs (AMD EPYC, Intel Xeon).", "HSE06 single point, 3 runs (160 atoms): 380 to 467 s each on 16 vCPUs (AMD EPYC)."]}